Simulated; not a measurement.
{"formula": "PrRu4P12", "space_group": "Im-3", "property": "the elastic constants, and the bulk, shear and Young's moduli, in HSE06+D3", "method": {"name": "small strains in HSE06, starting from the crystal as relaxed in HSE06+D3", "program": "dft", "run_in": "HSE06+D3", "as_run": ["The DFT code strained the relaxed crystal in HSE06+D3. Its stresses are corrected for a coarse k-mesh by runs of r²SCAN+rVV10. r²SCAN+rVV10 has next to no gap there, so a second coarse mesh checks that correction."], "in_general": "The crystal is relaxed in HSE06, with D3 dispersion if its ground state is in HSE06+D3 or has layers, chains or molecules, and strained slightly along each independent direction, in its magnetic order. Each cell's atoms are relaxed on a coarse k-mesh, and r²SCAN's change of stress on a fine one corrects for that, except in magnetic, correlated or nearly gapless insulators. The moduli are Hill's means at 0 K. The DFT code relaxes the crystal and each strained cell's atoms, and gives the stresses. Our own scripts combine them and fit the constants.", "caveats": ["Those differ slightly, which adds to the error of any difference between the runs, and can by itself fail a check.", "Our PAW files hold the 4f electrons of Pr in the core, as those of a trivalent ion, so its 4f moments and levels are left out unless a method treats that shell by name."]}, "notes": ["The DFT code strained the relaxed crystal in HSE06+D3. Its stresses are corrected for a coarse k-mesh by runs of r²SCAN+rVV10. r²SCAN+rVV10 has next to no gap there, so a second coarse mesh checks that correction."], "structure": {"cell": {"a": 7.937}, "sites": [["Pr", "2a", 0, 0, 0], ["Ru", "8c", 0.25, 0.25, 0.25], ["P", "24g", 0, 0.1438, 0.3589]], "relaxed_in": "HSE06+D3", "starting_structure": "a calculated one from the Materials Project"}, "values": {"bulk_modulus_in_HSE06+D3_in_GPa": 202, "shear_modulus_in_HSE06+D3_in_GPa": 121, "Young's_modulus_in_HSE06+D3_in_GPa": 302}, "notes_on_the_results": {"notes": ["Elastic constants in GPa (atoms relaxed under strains of about 2%): C₁₁ = 359, C₁₂ = 124, C₄₄ = 123.", "A polycrystal, by Hill's mean: bulk modulus 202 GPa, shear modulus 121 GPa, Young's modulus 302 GPa, Poisson's ratio 0.25.", "With 125 k-points on the coarse mesh in place of 64, the bulk and shear moduli are 202 and 121 GPa, and single strains' stiffnesses move by up to 1%.", "Held at HSE06+D3's lattice and not its own, and with its atoms relaxed, r²SCAN+rVV10 gives a bulk modulus of 219 GPa and a shear modulus of 120 GPa."], "on_the_method": {"caveats": ["With 125 k-points on the coarse mesh in place of 64, the bulk and shear moduli are 202 and 121 GPa, and single strains' stiffnesses move by up to 1%."]}}, "run_times": {"this_calculation": ["r²SCAN+rVV10 relaxation in a fixed cell for the elastic constants, 3 runs (17 atoms, 9×9×9 k-mesh): from 14 s (3 steps) to 81 s (5 steps) on 16 vCPUs (AMD EPYC), summing to 2.8 min.", "HSE06+D3 relaxation in a fixed cell for the elastic constants, 2 runs (17 atoms, 4×4×4 k-mesh, 4 steps): 3.4 to 4.4 min each on 16 vCPUs (AMD EPYC).", "r²SCAN+rVV10 single point for the elastic constants, 2 runs (17 atoms, 4×4×4 k-mesh): 16 s each on 4 vCPUs (Intel Xeon).", "r²SCAN+rVV10 single point for the elastic constants, 2 runs (17 atoms, 5×5×5 k-mesh): 6 to 24 s each on 16 vCPUs.", "r²SCAN+rVV10 single point for the elastic constants, 2 runs (17 atoms, 9×9×9 k-mesh): 48 to 52 s each on 16 vCPUs (Intel Xeon).", "HSE06+D3 single point for the elastic constants (17 atoms, 5×5×5 k-mesh): 1.8 min on 32 vCPUs (AMD EPYC).", "HSE06+D3 single point for the elastic constants (17 atoms, 5×5×5 k-mesh): 3.1 min on 16 vCPUs (AMD EPYC).", "Together these used 5.2 vCPU-hours."]}}